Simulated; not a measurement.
{"reaction": "SnH2(PMe3) → SnH2 + PMe3", "what": "Loss of PMe3 from dihydrido(trimethylphosphine)tin as a neutral molecule, in the gas", "ligands": {"PMe3": "trimethylphosphine"}, "about": "Each species is calculated as one uncharged molecule in vacuum, in its lowest form found, whatever its form in a real solid, liquid or vapour. Molecules are chosen to fill series, and some have never been made.", "series": ["Loss of PMe3 from MH2(PMe3) as a neutral molecule, in the gas", "Loss of L from SnH2L as a neutral molecule, in the gas"], "method": {"program": "Our DFT code, in Gaussian basis sets, with all electrons and scalar relativity (X2C).", "structures": "Shapes, conformers and spins were searched with the learned potential OrbMol-v2. The lowest few of each spin were then relaxed in PBE0-D3(BJ), which also gave the harmonic vibrations. That used x2c-TZVPPall on C and H, and the energies' basis on other atoms.", "energies": "Single points on those structures, each with a search for lower electronic states, in x2c-TZVPPall (quadruple zeta from K on) with added diffuse functions, and with no counterpoise correction. Open shells are unrestricted, and so is a singlet where that lowers it. Each species has the spin that is lowest in ωB97M-V, which is the main method. ωB97M(2) is a double hybrid.", "CCSD(T)": "On restricted Hartree–Fock orbitals, in x2c-TZVPPall, plus MP2's change on going to x2c-QZVPPall with added diffuse functions. Hf to Hg instead have cc-pwCVTZ-PP and cc-pwCVQZ-PP, with core potentials. The valence is correlated, with any shells just under it, and the rest is frozen. It isn't extrapolated to a complete basis.", "ωB97M-V in PySCF": "A repeat in a second code, PySCF, on the same structures, in def2-TZVPPD, which has core potentials beyond Kr and otherwise no relativity.", "thermal_terms": "An ideal gas at 1 bar, of rigid rotors with PBE0-D3(BJ)'s unscaled harmonic vibrations. The entropy of modes under about 100 cm⁻¹ is damped by Grimme's formula. Only one conformer counts, so entropies and free energies of floppy molecules are rough. All the methods share these terms, and the spin–orbit shift.", "charges_and_bond_orders": "Intrinsic charges and spin populations come from our DFT code's own form of intrinsic atomic orbitals, and bond orders are Wiberg–Mayer indices in similar orbitals.", "spin_orbit_coupling": "Its shift is that of self-consistent two-component PBE0, in a triple-zeta basis with spin–orbit core potentials on heavy atoms. A light degenerate radical has its first-order lowering instead, and a free F, Cl or Br atom has its hydride's shift plus that lowering (an atom's from our DFT code's built-in PBE atom)."}, "check_against_measurements": "This reaction counts as unchecked, as the check had too few cases like it. On 25 measured binding enthalpies of neutral ligands (mostly CO on transition metals, and amines and ethers on group 13), ωB97M-V is off by a mean of 13 kJ/mol (12%), and misses the marks that were set beforehand.", "check_of_the_search": "Of 139 random reactions that were searched again, with 2.5 times the effort and other random starts, 0 of 263 species and 2 of 32 saddles came out over 4 kJ/mol lower. The largest fall in a barrier was 41 kJ/mol (13%). The reaction enthalpies moved by a mean of 0.1 kJ/mol (0.04%). That leaves out 1 whose repeat hadn't ended.", "products_less_reactants": {"enthalpy_at_298_K_kJ_per_mol": {"ωB97M-V": 110.7, "PBE0-D3(BJ)": 128.0, "r²SCAN-D4": 130.0, "ωB97M(2)": 115.7, "CCSD(T)": 111.0, "ωB97M-V in PySCF": 109.9}, "agreement": "The 6 values agree on its sign. They span 20 kJ/mol, or 18% of ωB97M-V's.", "its_parts_kJ_per_mol": {"ωB97M-V electronic energy": 120.0, "spin–orbit shift": -1.1, "PBE0-D3(BJ) zero-point energy": -9.4, "heating to 298 K": 1.3}, "PBE0-D3(BJ)_entropy_at_298_K_J_per_mol_K": 136, "ωB97M-V_Gibbs_energy_at_1_bar_kJ_per_mol": {"298 K": 70, "500 K": 42, "700 K": 14}, "D3(BJ)_dispersion's_part_of_PBE0's_value_kJ_per_mol": 13.5}, "the_broken_bond_in_PBE0-D3(BJ)": {"ligand": "PMe3", "distances_Å": {"Sn–P": 2.616}, "bond_order": 0.74, "relaxed_force_constant_N_per_m": 91, "ligand's_intrinsic_charge_e": 0.42, "ligand's_Bader_charge_e": 0.19, "electronic_energy_to_part_the_unrelaxed_fragments_kJ_per_mol": 145, "their_relaxation_afterwards_kJ_per_mol": {"the rest": 0, "the ligand": -8}}, "ceilings_on_the_rate": {"method": "A rough ceiling, as no path was searched: the equilibrium constant, times the rate at which the two products would rejoin if every collision of hard spheres 5 Å across did so, and at most kT/h. A barrier to rejoining, a change of spin or the need to line up makes the real rate lower, perhaps by powers of ten. It's the forward rate alone, in the high-pressure limit, so a small molecule at a reactor's pressure can be far slower, and a surface far faster. The rates aren't checked against measurements, and an error of 10 kJ/mol changes one 8-fold at 300 °C. The methods share their entropies, whose error can be tenfold too, and isn't in the spread.", "200 °C": {"log10_of_the_rate_per_s": {"ωB97M-V": 4.7, "PBE0-D3(BJ)": 2.8, "r²SCAN-D4": 2.6, "ωB97M(2)": 4.2, "CCSD(T)": 4.7}, "spread_across_methods_in_powers_of_ten": 2.1, "in_ωB97M-V": {"set_by": "the products' parting", "ΔH_kJ_per_mol": 109, "log10_of_the_prefactor_of_exp(−ΔH/RT)_per_s": 16.7}}, "300 °C": {"log10_of_the_rate_per_s": {"ωB97M-V": 6.8, "PBE0-D3(BJ)": 5.3, "r²SCAN-D4": 5.1, "ωB97M(2)": 6.4, "CCSD(T)": 6.8}, "spread_across_methods_in_powers_of_ten": 1.8, "in_ωB97M-V": {"set_by": "the products' parting", "ΔH_kJ_per_mol": 107, "log10_of_the_prefactor_of_exp(−ΔH/RT)_per_s": 16.6}}, "400 °C": {"log10_of_the_rate_per_s": {"ωB97M-V": 8.3, "PBE0-D3(BJ)": 7.0, "r²SCAN-D4": 6.8, "ωB97M(2)": 7.9, "CCSD(T)": 8.3}, "spread_across_methods_in_powers_of_ten": 1.5, "in_ωB97M-V": {"set_by": "the products' parting", "ΔH_kJ_per_mol": 106, "log10_of_the_prefactor_of_exp(−ΔH/RT)_per_s": 16.5}}}, "species": [{"species": "SnH2(PMe3)", "name": "dihydrido(trimethylphosphine)tin", "formula": "C3H11PSn", "spin": "singlet", "starts_relaxed": {"by the learned potential": 40, "by DFT, until clearly higher": 2}, "in_PBE0-D3(BJ)": {"bonds_to_the_centre": [{"ligand": "H", "count": 2, "distances_Å": {"Sn–H": 1.783}, "bond_order": 0.94, "relaxed_force_constant_N_per_m": 159, "ligand's_intrinsic_charge_e": -0.18}, {"ligand": "PMe3", "count": 1, "distances_Å": {"Sn–P": 2.616}, "bond_order": 0.74, "relaxed_force_constant_N_per_m": 91, "ligand's_intrinsic_charge_e": 0.42}], "angles_degrees": {"H–Sn–H": [92], "H–Sn–P": [82]}, "centre's_charge_e": {"intrinsic": -0.06, "Bader": 0.66}, "dipole_moment_D": 5.34, "highest_filled_level_eV": -5.52, "orbital_gap_eV": 5.0, "zero_point_energy_kJ_per_mol": 330.2, "entropy_at_298_K_J_per_mol_K": 409, "strongest_harmonic_infrared_bands_[cm⁻¹,km/mol]": [[501, 136], [757, 49], [963, 42], [973, 121], [1666, 749]], "atoms_Å": "Sn 0.000 0.000 0.000; H -1.003 -0.478 1.395; H -0.151 -1.620 -0.728; C -2.289 0.498 -2.920; P -2.347 0.311 -1.113; C -3.528 -1.043 -0.852; C -3.245 1.788 -0.550; H -1.675 1.362 -3.173; H -3.288 0.625 -3.341; H -1.824 -0.389 -3.353; H -3.684 -1.169 0.219; H -4.483 -0.845 -1.346; H -3.094 -1.964 -1.241; H -2.648 2.675 -0.762; H -4.216 1.877 -1.042; H -3.390 1.724 0.529"}}, {"species": "SnH2", "name": "tin dihydride", "formula": "H2Sn", "spin": "singlet", "spins_tried": ["singlet", "triplet"], "starts_relaxed": {"by the learned potential": 18, "by DFT, until clearly higher": 6}, "in_PBE0-D3(BJ)": {"bonds_to_the_centre": [{"ligand": "H", "count": 2, "distances_Å": {"Sn–H": 1.774}, "bond_order": 0.97, "relaxed_force_constant_N_per_m": 176, "ligand's_intrinsic_charge_e": -0.16}], "angles_degrees": {"H–Sn–H": [91]}, "centre's_charge_e": {"intrinsic": 0.32, "Bader": 0.84}, "dipole_moment_D": 0.67, "highest_filled_level_eV": -6.62, "orbital_gap_eV": 3.63, "zero_point_energy_kJ_per_mol": 25.4, "entropy_at_298_K_J_per_mol_K": 230, "strongest_harmonic_infrared_bands_[cm⁻¹,km/mol]": [[786, 76], [1730, 846]], "atoms_Å": "Sn 0.000 0.000 0.000; H 1.169 0.105 -1.330; H 1.075 -1.102 0.882"}}, {"species": "PMe3", "name": "trimethylphosphine", "formula": "C3H9P", "smiles": "CP(C)C", "spin": "singlet"}], "run_times": ["search over shapes, conformers and spins, with the learned potential OrbMol-v2, 3 runs (3 to 16 atoms): 14 to 73 s each on 4 vCPUs (AMD EPYC).", "PBE0-D3(BJ) relaxations and vibrations, in our DFT code (16 atoms): 154 s on 8 vCPUs (AMD EPYC).", "single points in four functionals, with PBE0's charges and bond orders, in our DFT code (16 atoms): 81 s on 8 vCPUs (AMD EPYC).", "PBE0-D3(BJ) relaxations and vibrations, in our DFT code, 2 runs (3 to 13 atoms): 23 to 38 s each on 4 vCPUs (AMD EPYC).", "single points in four functionals, with PBE0's charges and bond orders, in our DFT code, 2 runs (3 to 13 atoms): 17 to 56 s each on 4 vCPUs (AMD EPYC).", "PBE0 single points without and with spin–orbit coupling, in our DFT code, 3 runs (3 to 16 atoms): 4 to 15 s each on 4 vCPUs (AMD EPYC).", "CCSD(T) in a triple-zeta basis, and MP2 in a quadruple-zeta one, in our DFT code, 2 runs (13 to 16 atoms): 18 to 92 s each on 16 vCPUs (AMD EPYC).", "CCSD(T) in a triple-zeta basis, and MP2 in a quadruple-zeta one, in our DFT code (3 atoms): 6 s on 4 vCPUs (AMD EPYC).", "PBE0-D3(BJ) single points of the two unrelaxed fragments, in our DFT code (3 atoms): 11 s on 4 vCPUs (AMD EPYC)."]}